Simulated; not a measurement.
{"material": "amorphous SiO₂/largely crystalline HfO₂ with an oxide layer of 75% Ce and 25% Lu", "family": "dipole layers between amorphous silica and largely crystalline hafnia", "design": {"dopant": "Lu", "codopant": "Ce", "share": 75}, "added_cations_1e14_per_cm2": {"Ce": 5.44, "Lu": 1.81}, "method": "Learned potentials made this structure. NEP89 quenched the two films, and PET-MAD relaxed them, and then, with every mass set to 25 u, melted the middle of the stack at 5000 K, held it at 3200 K for 4.5 ps, cooled it to 1400 K in 9 ps and then to 100 K, and relaxed it. r²SCAN at 500 eV (PAW, Γ point, dipole correction) then relaxed it for up to 12 steps, towards 0.12 eV/Å. Atoms tagged 0 stayed where the potentials put them, and those tagged 2 moved as one body. The undoped stacks' and crystalline oxides' values were calculated beforehand in the DFT code, with the same PAW files. A threshold shift is the vacuum step of a blank, which is the same stack with a layer of HfO₂, less this stack's.", "check_against_measurements": "This method missed its check: for six elements, differences between mean shifts were 0.32 V off, where 0.25 was allowed and predicting no change gives 0.44. That supports a large change's direction, and not its size. The other quantities are unchecked. No measured shift was compared for Ce. No measured shift was compared for Lu.", "limits": "There is no silicon channel, gate metal or fixed charge, and the layer was put at the interface by hand. The potentials have no explicit long-range electrostatics. PET-MAD's energies favour large dipoles more than r²SCAN's do, so it probably exaggerates differences between layers. The slab's free faces can set its gap. The melt's height is fixed by an assumed volume for each oxide, which the added thickness mostly repeats.", "note": "This is one small glass. Its step scatters from glass to glass by 0.6 to 1.2 V, depending on the layer, so only the mean of many is a prediction. A state's shares are as the DFT code divides it among the atoms, and another division would give other shares.", "zero_of_the_shifts": "The blank only adds HfO₂ to HfO₂, which should shift nothing, yet its vacuum step lies 0.26 ± 0.05 V from that of the stack with no layer, for an unknown cause. So the zero of these shifts is unsure by about that much, and those from the blank were mostly more negative than the measured ones.", "threshold_shift_of_all_cells_V": {"mean": -0.427, "standard_error": 0.062, "cells": 127, "mean_from_the_stack_with_no_layer": -0.159}, "r2SCAN": {"vacuum_step_hafnia_less_silica_eV": -1.877, "slab_gap_eV": 1.161, "highest_filled_state_shares": {"O": 0.92, "Si": 0.0, "Hf": 0.03, "Ce": 0.04, "Lu": 0.01}, "lowest_empty_state_shares": {"O": 0.03, "Si": 0.0, "Hf": 0.0, "Ce": 0.97, "Lu": 0.0}, "threshold_shift_V": 0.927, "largest_force_left_eV_per_angstrom": 0.049, "dopants": {"Ce": {"effective_coordination_number": 4.73, "oxygen_bond_angstrom": 2.214, "share_of_its_oxygens_on_Si": 0.42, "share_of_its_oxygens_on_Hf": 0.62}, "Lu": {"effective_coordination_number": 6.74, "oxygen_bond_angstrom": 2.302, "share_of_its_oxygens_on_Si": 0.2, "share_of_its_oxygens_on_Hf": 0.93}}, "Si_O_Si_bridges": 40, "oxygens_on_one_Si": 16, "O_O_bonds": 0}, "structure_from_the_learned_potentials": {"cell_angstrom": [10.5, 10.5, 29.0], "elements": "O O O O Si O O Si O O O Si O O Si O O Si O O O O O O O O O O Si O Si O Si O O Si O Si O O O O Si O Si O O Si O O Si Si Si O O Si O O O O O Si Si O Si Si O Si Si Si O O O O O O O O O O Hf Hf Hf Hf Hf O Hf O O Hf Hf O O O O O O O O Hf O O O Hf Hf O Hf O O Hf Hf O Hf O O Hf O O O O O O Hf O O Hf Hf Hf O O Hf Hf Hf O Hf O O O O O O O O O O Ce O O Ce O O O Ce O O O O O Ce O Ce O Lu Ce Lu O O", "tags": "01000010101100001000110010110110011101110110101010101000111111100011011021212121222121112212122222112212122111122221211112211211211122221111122111111111111111111111111", "positions_angstrom": [[1.927, 1.31, 7.504], [8.133, 9.684, 12.92], [3.949, 4.829, 5.732], [0.362, 1.265, 5.383], [1.901, 1.433, 5.871], [4.692, 8.739, 5.248], [5.777, 7.744, 19.474], [2.369, 4.428, 5.862], [0.376, 9.268, 11.95], [0.579, 6.617, 7.306], [9.567, 6.914, 11.977], [5.588, 7.73, 14.537], [9.398, 4.539, 7.083], [5.057, 4.369, 7.933], [8.849, 8.543, 5.928], [2.846, 0.21, 5.356], [9.855, 1.396, 11.788], [0.757, 1.27, 8.62], [10.086, 7.746, 5.207], [2.122, 8.178, 5.727], [4.0, 7.526, 14.159], [5.52, 2.503, 9.797], [7.41, 8.107, 5.295], [7.438, 3.297, 8.309], [2.79, 5.104, 13.062], [5.612, 6.641, 6.542], [4.88, 7.94, 9.391], [1.686, 7.002, 11.535], [5.364, 5.053, 6.502], [0.63, 3.707, 11.763], [6.095, 3.807, 9.086], [6.166, 9.104, 7.366], [8.04, 3.655, 6.832], [5.552, 7.35, 16.17], [0.146, 5.062, 9.434], [8.904, 8.06, 9.148], [9.86, 1.13, 7.815], [0.608, 0.334, 11.574], [6.386, 4.861, 10.268], [0.952, 2.695, 9.379], [2.357, 2.89, 5.309], [8.247, 9.288, 10.082], [7.418, 9.532, 11.485], [6.804, 4.389, 6.021], [1.114, 4.019, 10.242], [1.598, 4.3, 7.318], [6.556, 0.408, 11.326], [5.981, 8.136, 6.059], [8.503, 3.808, 12.018], [1.528, 5.65, 5.108], [5.329, 1.095, 10.496], [9.491, 1.085, 6.228], [4.849, 7.92, 11.005], [8.904, 10.156, 5.776], [3.611, 9.394, 7.554], [0.962, 7.053, 5.789], [2.556, 4.728, 10.46], [10.443, 7.982, 9.702], [8.131, 6.711, 9.572], [0.917, 0.301, 9.938], [3.896, 9.05, 11.615], [9.794, 2.934, 12.338], [2.828, 5.856, 11.624], [8.875, 8.168, 7.502], [4.966, 9.235, 8.445], [0.256, 5.11, 7.821], [4.321, 6.461, 11.447], [8.982, 2.933, 15.192], [3.306, 9.262, 5.955], [0.269, 7.778, 11.289], [5.038, 0.068, 9.3], [8.444, 2.309, 6.008], [2.505, 6.478, 23.83], [6.039, 0.263, 16.216], [2.501, 1.228, 23.833], [6.404, 8.16, 11.524], [6.003, 8.918, 23.889], [9.628, 0.168, 20.304], [4.25, 1.268, 21.879], [3.895, 10.488, 18.027], [9.504, 5.107, 22.359], [4.254, 2.521, 23.463], [0.754, 7.77, 23.461], [9.576, 8.654, 17.256], [7.752, 7.771, 23.46], [1.309, 8.704, 16.596], [0.74, 1.389, 19.788], [2.499, 0.05, 20.235], [7.752, 1.271, 21.878], [0.754, 2.52, 23.462], [2.614, 3.899, 17.833], [2.504, 8.918, 23.892], [0.841, 0.251, 18.086], [0.755, 3.992, 22.073], [0.749, 1.269, 21.877], [2.504, 3.669, 23.89], [9.502, 6.475, 23.831], [7.751, 6.52, 21.876], [9.643, 10.059, 15.577], [0.854, 6.374, 19.774], [6.002, 6.477, 23.831], [9.504, 3.666, 23.884], [2.301, 2.344, 16.41], [2.506, 10.357, 22.364], [5.912, 3.957, 18.608], [6.003, 1.228, 23.833], [6.003, 5.107, 22.36], [7.557, 2.995, 18.075], [3.462, 7.702, 17.894], [7.527, 6.647, 19.734], [4.262, 1.272, 19.666], [7.753, 9.243, 22.073], [6.003, 10.357, 22.363], [9.504, 8.915, 23.884], [6.004, 3.669, 23.888], [2.173, 9.15, 18.622], [4.251, 6.518, 21.874], [7.747, 8.516, 16.073], [7.989, 1.74, 14.766], [5.833, 9.285, 14.115], [8.184, 8.1, 18.657], [4.253, 3.991, 22.073], [4.253, 7.769, 23.461], [10.155, 2.992, 13.966], [5.771, 2.614, 20.03], [7.754, 2.521, 23.461], [7.638, 10.24, 14.827], [4.296, 1.158, 16.292], [4.253, 9.241, 22.074], [2.536, 5.261, 20.259], [7.633, 6.373, 15.987], [4.113, 6.63, 19.696], [9.505, 10.356, 22.361], [0.757, 9.243, 22.074], [2.504, 5.106, 22.36], [7.753, 3.993, 22.072], [7.298, 5.571, 17.928], [1.692, 0.819, 12.727], [5.928, 0.025, 19.964], [9.871, 2.711, 19.364], [2.596, 4.918, 15.898], [9.504, 1.224, 23.834], [0.752, 6.518, 21.876], [4.091, 2.106, 14.422], [4.573, 2.605, 17.744], [0.923, 0.567, 15.887], [0.348, 8.085, 18.861], [2.488, 7.798, 20.13], [2.921, 7.119, 15.942], [0.95, 5.012, 18.186], [9.489, 6.746, 16.57], [2.461, 2.515, 19.348], [7.893, 1.3, 19.483], [9.964, 2.59, 16.45], [4.17, 1.327, 11.584], [5.956, 5.291, 20.227], [8.154, 10.458, 17.932], [3.028, 10.342, 15.304], [3.783, 10.492, 13.146], [9.418, 5.618, 20.058], [7.767, 5.843, 11.497], [4.202, 5.143, 18.199], [9.374, 4.188, 17.871], [2.409, 3.445, 14.226], [6.331, 9.21, 17.88], [8.334, 4.404, 15.567], [6.763, 6.656, 14.071]]}, "structure_after_r2SCAN": {"cell_angstrom": [10.5, 10.5, 29.0], "elements": "O O O O Si O O Si O O O Si O O Si O O Si O O O O O O O O O O Si O Si O Si O O Si O Si O O O O Si O Si O O Si O O Si Si Si O O Si O O O O O Si Si O Si Si O Si Si Si O O O O O O O O O O Hf Hf Hf Hf Hf O Hf O O Hf Hf O O O O O O O O Hf O O O Hf Hf O Hf O O Hf Hf O Hf O O Hf O O O O O O Hf O O Hf Hf Hf O O Hf Hf Hf O Hf O O O O O O O O O O Ce O O Ce O O O Ce O O O O O Ce O Ce O Lu Ce Lu O O", "tags": "01000010101100001000110010110110011101110110101010101000111111100011011021212121222121112212122222112212122111122221211112211211211122221111122111111111111111111111111", "positions_angstrom": [[1.927, 1.31, 7.504], [7.974, 9.463, 12.834], [3.949, 4.829, 5.732], [0.362, 1.265, 5.383], [1.901, 1.433, 5.871], [4.692, 8.739, 5.248], [5.245, 7.198, 19.132], [2.369, 4.428, 5.862], [0.375, 9.242, 11.958], [0.579, 6.617, 7.306], [9.518, 6.885, 11.997], [5.237, 7.448, 14.27], [9.398, 4.539, 7.083], [5.057, 4.369, 7.933], [8.849, 8.543, 5.928], [2.846, 0.21, 5.356], [9.667, 1.278, 11.553], [0.757, 1.27, 8.62], [10.086, 7.746, 5.207], [2.122, 8.178, 5.727], [3.657, 7.356, 13.841], [5.554, 2.502, 9.85], [7.41, 8.107, 5.295], [7.438, 3.297, 8.309], [2.626, 5.025, 13.09], [5.612, 6.641, 6.542], [4.853, 7.844, 9.246], [1.605, 6.937, 11.509], [5.364, 5.053, 6.502], [0.472, 3.606, 11.756], [6.085, 3.796, 9.074], [6.166, 9.104, 7.366], [8.04, 3.655, 6.832], [5.095, 7.013, 15.875], [0.117, 5.057, 9.437], [8.841, 8.063, 9.131], [9.86, 1.13, 7.815], [0.488, 0.297, 11.468], [6.294, 4.902, 10.218], [0.902, 2.672, 9.392], [2.357, 2.89, 5.309], [8.121, 9.29, 10.018], [7.259, 9.443, 11.406], [6.804, 4.389, 6.021], [1.022, 3.985, 10.256], [1.598, 4.3, 7.318], [6.372, 0.322, 11.4], [5.981, 8.136, 6.059], [8.338, 3.705, 11.82], [1.528, 5.65, 5.108], [5.251, 1.087, 10.482], [9.491, 1.085, 6.228], [4.748, 7.779, 10.842], [8.904, 10.156, 5.776], [3.611, 9.394, 7.554], [0.962, 7.053, 5.789], [2.476, 4.617, 10.526], [10.367, 8.006, 9.72], [8.096, 6.706, 9.558], [0.923, 0.243, 9.885], [3.739, 8.929, 11.323], [9.577, 2.793, 12.159], [2.733, 5.783, 11.65], [8.875, 8.168, 7.502], [4.966, 9.235, 8.445], [0.256, 5.11, 7.821], [4.22, 6.351, 11.36], [8.628, 2.566, 14.953], [3.306, 9.262, 5.955], [0.197, 7.737, 11.29], [5.084, 0.071, 9.262], [8.444, 2.309, 6.008], [1.954, 5.846, 23.422], [5.553, -0.121, 15.955], [1.95, 0.596, 23.425], [6.275, 8.067, 11.384], [5.452, 8.286, 23.48], [9.074, -0.458, 19.885], [3.699, 0.636, 21.47], [3.35, 9.962, 17.64], [8.952, 4.474, 21.95], [3.702, 1.889, 23.054], [0.203, 7.138, 23.052], [9.058, 8.334, 17.052], [7.201, 7.139, 23.052], [1.078, 8.197, 16.138], [0.179, 0.761, 19.39], [1.954, -0.546, 19.83], [7.201, 0.638, 21.47], [0.202, 1.888, 23.053], [2.076, 3.411, 17.566], [1.953, 8.286, 23.484], [0.255, -0.386, 17.663], [0.204, 3.36, 21.664], [0.198, 0.637, 21.468], [1.952, 3.037, 23.482], [8.951, 5.843, 23.422], [7.199, 5.888, 21.467], [9.265, 9.59, 15.314], [0.33, 5.835, 19.376], [5.45, 5.845, 23.422], [8.952, 3.034, 23.475], [1.815, 1.859, 16.07], [1.954, 9.724, 21.955], [5.402, 3.42, 18.266], [5.452, 0.596, 23.425], [5.452, 4.475, 21.951], [7.034, 2.474, 17.719], [3.005, 7.121, 17.519], [6.993, 6.14, 19.373], [3.709, 0.736, 19.309], [7.202, 8.611, 21.664], [5.452, 9.725, 21.954], [8.953, 8.283, 23.476], [5.453, 3.036, 23.479], [1.722, 8.574, 18.21], [3.7, 5.886, 21.465], [7.275, 8.125, 15.805], [7.622, 1.401, 14.512], [5.54, 8.994, 13.838], [7.649, 7.654, 18.378], [3.702, 3.359, 21.665], [3.702, 7.137, 23.052], [9.843, 2.686, 13.789], [5.247, 2.065, 19.686], [7.202, 1.889, 23.053], [7.263, 9.914, 14.691], [3.81, 0.725, 16.019], [3.702, 8.609, 21.666], [2.0, 4.647, 19.808], [7.248, 5.974, 15.727], [3.601, 6.06, 19.306], [8.954, 9.724, 21.952], [0.206, 8.611, 21.666], [1.952, 4.474, 21.952], [7.202, 3.361, 21.663], [6.808, 5.08, 17.586], [1.494, 0.916, 12.633], [5.378, -0.528, 19.524], [9.323, 2.131, 19.074], [2.122, 4.403, 15.621], [8.952, 0.592, 23.425], [0.201, 5.885, 21.468], [3.788, 1.839, 14.239], [4.019, 2.091, 17.489], [0.508, 0.145, 15.486], [-0.106, 7.548, 18.441], [1.974, 7.21, 19.74], [2.481, 6.673, 15.496], [0.402, 4.505, 17.801], [9.045, 6.415, 16.281], [1.88, 1.914, 18.966], [7.345, 0.776, 19.128], [9.551, 2.14, 16.219], [3.966, 1.257, 11.434], [5.439, 4.74, 19.846], [7.662, 9.987, 17.494], [2.603, 10.007, 14.879], [3.587, 10.274, 12.891], [8.882, 5.062, 19.639], [7.676, 5.826, 11.457], [3.712, 4.596, 17.825], [8.845, 3.688, 17.64], [2.1, 3.101, 13.9], [5.77, 8.691, 17.546], [7.981, 4.028, 15.308], [6.4, 6.365, 13.797]]}, "run_times": ["melt and quench of 2 cells with the learned potential PET-MAD, 64 runs (167 atoms): 2,022 to 11,481 s each on 4 vCPUs (AMD EPYC, Intel Xeon).", "r²SCAN relaxation, 128 runs (167 atoms): 419 to 11,751 s each on 16 vCPUs (AMD EPYC, Intel Xeon).", "HSE06 single point, 4 runs (167 atoms): 603 to 1,278 s each on 16 vCPUs (AMD EPYC, Intel Xeon)."]}